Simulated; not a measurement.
{"property": "capture of carriers at a defect's level", "host": "wurtzite AlN", "formula": "AlN", "space_group": "P6_3mc", "defect": "Zn on a site of Al next to Zr on a site of Al", "symbol": "Zn_Al–Zr_Al", "level": "(0/-1)", "series": ["Capture at the levels of Zn_Al–Zr_Al in wurtzite AlN", "Capture at the (0/-1) level of Zn_Al in wurtzite AlN, alone and with a neighbouring defect", "Capture at the (0/-1) level of Zr_Al in wurtzite AlN, alone and with a neighbouring defect"], "method": "Every value is calculated by DFT, and not measured, in our plane-wave PAW DFT code. Each is under its method's name: the screened hybrid HSE06; DD-r²SCAN, which is r²SCAN with a share of 1/ε∞ = 0.236 of unscreened exact exchange; the middle-range hybrid HISS; or plain r²SCAN, whose gap is too narrow. The cell has 160 sites, on r²SCAN's lattice, with one mean-value k-point and smooth cutoffs centred on 480 eV (HSE06 and HISS) and 510 eV (DD-r²SCAN and r²SCAN). Each charge's start came from a search of many sites, shapes and spins in r²SCAN and HSE06, on an earlier build. HSE06 relaxed those starts. To find two states that a downhill path joins, one charge's structure is then given the other charge and relaxed. Each method relaxed both states at those spins, and followed each along the line through the minima, with closed shells kept unpolarised. Lower electronic states were searched for at both minima's structures, and not at the other points. The points take a looser SCF tolerance than the default, which moved a test's energy by under 0.2 meV. Where the carrier leaves its orbital on the defect, the difference of the two curves is extended as a straight line. Levels have Kumagai and Oba's correction (Phys. Rev. B 89, 195205), and count from that method's own band edges. The ions beyond the cell are added, as a second vibration that a point charge displaces, to the relaxation energies, Huang–Rhys factors, light, barriers and cross-sections. Cross-sections follow Alkauskas, Yan and Van de Walle (Phys. Rev. B 90, 075202), on each method's anharmonic curves. All take HSE06's electron–phonon coupling with the bands within 26 meV of the edge, uncorrected for the cell's charge, and a point charge's Sommerfeld factor at HSE06's harmonic mean mass. That analysis is by our own code. There is no spin–orbit coupling, dispersion term, vibrational entropy or narrowing of the gap by vibrations.", "lab_check": {"result": "This kind missed most of the marks that were set before it was compared with measurements. Only its levels passed. The figures are HSE06's, mostly for Si, Ge and GaN, and no gate oxide or silicon nitride was checked.", "levels": "Passed in HSE06 and DD-r²SCAN, and missed in the other two. 55 of 57 were found, and missed by 0.13 eV on average (10% of the gap), and by up to 0.67. DD-r²SCAN's missed by 0.13, HISS's by 0.18 and r²SCAN's by 0.28. Differences within a host missed by 0.14 eV, which is 90% of their mean size, though those over 0.2 eV had the right sign in 93% of pairs. The only three in oxides (Ga₂O₃ and ZnO) were all about 0.4 eV too shallow (34 to 71% of their depth). HSE06's gaps of GaN and AlN are 8% too narrow, and the other hybrids' 5 to 16% too wide. Oxides' gaps may be further off.", "relaxation_energies": "Missed. 20 were too large by 0.17 eV on average (53% of the measured mean), as an offset and not a factor, and the other hybrids' were larger still. In GaN about 0.07 eV of that comes from how the measured ones are defined. Changes within a host were good to 28%, and those over 0.1 eV had the right sign in 96% of pairs. Ten phonon energies were 37% too low, largely as they leave out the ions beyond the cell.", "light": "Missed. All 16 energies were too low, by 0.45 eV on average (17%; DD-r²SCAN's missed by 12% and HISS's by 11%) and by up to 1.3 in ZnO, though changes over 0.2 eV within a host all had the right sign. Ten widths in GaN were within 11% on average, but their order was unreliable.", "cross_sections": "Missed badly. 30 of 44 got a value. The 16 that release under three times their relaxation energy were off by a median factor of 10, and by up to 10⁵. The other 14 were off by a median factor of about 6,000, and by up to 10¹⁰ or more, nearly all too low, as were all 7 at attractive centres.", "barriers": "Missed. The cross-sections' own had a value for only 11, which missed by 0.02 eV on average, or as much as their size. Of the 16 classical barriers on the curves, 8 were under 0.1 eV, and the rest were 0.12 to 2.3 eV. So a high barrier or a small cross-section here doesn't show that the real capture is slow."}, "known_error": "A random sample, of 69 levels of 25 defects, was repeated in HSE06 in a cell about twice as large, at one k-point. In gaps over 2 eV the levels moved by 0.3% of the gap on average, the relaxation energies by 1.5% of their mean and the barriers by 5% of theirs. In narrower gaps those were 1.3%, 7% and 27%, the last mostly in a few cases. Cross-sections typically moved under twofold, but at worst by over 10⁵ (in Ge). By the later, fuller set of those repeats, about one in nine distances between the minima, and one in seven Huang–Rhys factors, moved by 10% or more. Searching 26 crossings in all coordinates changed their barriers by about 20% of their mean, and lowered 5 by over 0.1 eV. In a small cell, VASP's HSE06 repeated 172 sums of the two relaxation energies to 0.3% of their mean in the wider gaps, and to 0.5% in the narrower. In one more it ended in another electronic state, and was 55% higher. A barrier that rests on an extended curve is rough. Searching 61 defects again, with three times the random moves, found a lower state at 7 of their 183 stable charges (4%).", "definitions": "Q is the mass-weighted distance along the straight line from the higher charge's minimum (x = 0) to the lower's (x = 1). A charge's relaxation energy is its energy at the other's structure above its own minimum. Its phonon energy is from the cell's curvature along Q about that minimum, and its Huang–Rhys factor counts the phonons in its relaxation. A barrier on the curves is the least classical energy at which the two states meet, with the carrier at its band's edge. Tunnelling or a crossing off the line can make a real activation energy far lower, and a repulsive centre's field adds to it. Marcus's is (released − λ)²/4λ, for the mean relaxation energy λ, where the two are within twofold. A capture is inverted if it releases more than the final charge's relaxation energy. Light's energies are vertical ones, between the level and that band's edge. They're given where they lie in the gap and both charges keep the carrier on the defect, and don't show that it glows. A width is at half height, for a Gaussian. It takes one vibration along the line for all those in the cell, and so is narrower than they would give wherever soft and stiff ones both take part. A cross-section is for direct capture by many phonons alone, into one final structure, and is the coefficient over √(3kT/m), with the density-of-states mass. It leaves out capture through excited or hydrogen-like states, other vibrations, Auger capture and light, so a real one can be far larger. The carrier is taken to be in its band, though many oxides trap holes by themselves. A host's atom between the sites, with an empty site beside it, has sometimes just swung aside by about 1 Å, with its bonds whole. A small v is a vacancy.", "band_gap_eV": {"HSE06": 5.59, "DD-r²SCAN": 6.65, "HISS": 6.62, "r²SCAN": 4.91}, "level_above_valence_band_eV": {"HSE06": 5.03, "DD-r²SCAN": 5.54, "HISS": 5.5, "r²SCAN": 4.5}, "distance_between_the_minima_u½Å": {"HSE06": 1.84, "DD-r²SCAN": 1.83, "HISS": 1.79, "r²SCAN": 1.83}, "longest_move_of_an_atom_Å": {"HSE06": 0.17, "DD-r²SCAN": 0.16, "HISS": 0.16, "r²SCAN": 0.17}, "part_of_each_relaxation_energy_from_ions_beyond_the_cell_eV": 0.2, "states": [{"charge": 0, "net_spin_μB": 0, "structure_in_HSE06": "One Zn lies on a 4-fold site of Al, with 4 N at 1.98 to 2.07 Å. One Zr lies on a 4-fold site of Al, with 5 N at 1.98 to 2.87 Å. Those two atoms are 3.03 Å apart.", "relaxation_energy_eV": {"HSE06": 0.77, "DD-r²SCAN": 0.82, "HISS": 0.84, "r²SCAN": 0.74}, "phonon_energy_meV": {"HSE06": 39, "DD-r²SCAN": 41, "HISS": 43, "r²SCAN": 38}, "Huang_Rhys_factor": {"HSE06": 16.0, "DD-r²SCAN": 17.0, "HISS": 17.0, "r²SCAN": 16.0}}, {"charge": -1, "net_spin_μB": 1, "structure_in_HSE06": "One Zn lies on a 4-fold site of Al, with 4 N at 1.99 to 2.06 Å. One Zr lies 0.30 Å from a 4-fold site of Al, with 5 N at 1.99 to 2.70 Å. Those two atoms are 2.88 Å apart.", "relaxation_energy_eV": {"HSE06": 0.75, "DD-r²SCAN": 0.81, "HISS": 0.83, "r²SCAN": 0.72}, "phonon_energy_meV": {"HSE06": 37, "DD-r²SCAN": 39, "HISS": 40, "r²SCAN": 36}, "Huang_Rhys_factor": {"HSE06": 17.0, "DD-r²SCAN": 18.0, "HISS": 18.0, "r²SCAN": 16.0}}], "electron_capture": {"reaction": "Zn_Al–Zr_Al(0) + e⁻ → Zn_Al–Zr_Al(-1)", "centre": "neutral", "energy_released_eV": {"HSE06": 0.57, "DD-r²SCAN": 1.11, "HISS": 1.11, "r²SCAN": 0.41}, "barrier_on_the_curves_eV": {"HSE06": 0.01, "DD-r²SCAN": 0.03, "HISS": 0.03, "r²SCAN": 0.04}, "Marcus's_barrier_eV": {"HSE06": 0.01, "DD-r²SCAN": 0.03, "HISS": 0.02, "r²SCAN": 0.04}, "emitted_light_eV": {"DD-r²SCAN": 0.31, "HISS": 0.28}, "absorbed_light_that_frees_the_carrier_eV": {"HSE06": 1.33, "DD-r²SCAN": 1.93, "HISS": 1.95, "r²SCAN": 1.15}, "doubts_on_the_cross_section": "The coupling along the line is very weak, as it is where symmetry forbids it, so other vibrations, or a band just past the edge, may carry the capture.", "direct_multiphonon_cross_section_at_300_K_cm²": {"HSE06": 7.5e-18, "DD-r²SCAN": 5.8e-18, "HISS": 6.1e-18, "r²SCAN": 3.2e-18}, "its_range_among_the_hybrids_in_decades": 0.1, "in_HSE06": {"coupling_eV_per_u½Å": 0.0016, "coupling_taken_at": "Zn_Al–Zr_Al(-1)", "Sommerfeld_factor_at_300_K": 1.0, "coefficient_at_300_K_cm³_per_s": 1.6e-10, "cross_section_cm²": {"150 K": 1.2e-17, "450 K": 5.5e-18}, "its_activation_energy_near_300_K_eV": -0.02}}, "hole_capture": {"reaction": "Zn_Al–Zr_Al(-1) + h⁺ → Zn_Al–Zr_Al(0)", "centre": "attractive", "energy_released_eV": {"HSE06": 5.03, "DD-r²SCAN": 5.54, "HISS": 5.5, "r²SCAN": 4.5}, "barrier_on_the_curves_eV": {"HSE06": "over 2.5", "DD-r²SCAN": "over 2.5", "HISS": "over 2.5", "r²SCAN": "over 2.5"}, "Marcus's_barrier_eV": {"HSE06": "over 2.5", "DD-r²SCAN": "over 2.5", "HISS": "over 2.5", "r²SCAN": "over 2.5"}, "emitted_light_eV": {"HSE06": 4.26, "DD-r²SCAN": 4.72, "HISS": 4.67, "r²SCAN": 3.76}, "its_width_at_0_K_eV": {"HSE06": 0.49, "DD-r²SCAN": 0.5, "HISS": 0.51, "r²SCAN": 0.48}, "absorbed_light_that_frees_the_carrier_eV": {"DD-r²SCAN": 6.34, "HISS": 6.33}, "doubts_on_the_cross_section": "In HSE06 the capture releases over three times its relaxation energy, where one vibration gives far too little, and other routes usually take over. An attractive centre often captures much faster through its hydrogen-like states.", "direct_multiphonon_cross_section_at_300_K_cm²": {"HSE06": "under 1e-24", "DD-r²SCAN": "under 1e-24", "HISS": "under 1e-24", "r²SCAN": "under 1e-24"}, "in_HSE06": {"coupling_eV_per_u½Å": 0.0061, "coupling_taken_at": "Zn_Al–Zr_Al(0)", "Sommerfeld_factor_at_300_K": 16.0}}, "agreement_between_methods": {"the_level_lies": {"in the gap's upper half": "HSE06, DD-r²SCAN, HISS and r²SCAN"}, "the_lower_barrier_on_the_curves_is": {"the electron's": "HSE06, DD-r²SCAN, HISS and r²SCAN"}, "the_electron's_capture_is": {"not inverted": "HSE06 and r²SCAN", "inverted": "DD-r²SCAN and HISS"}, "the_hole's_capture_is": {"inverted": "HSE06, DD-r²SCAN, HISS and r²SCAN"}, "range_of_λ_among_the_hybrids_as_percent_of_its_mean": 10}, "atoms_in_HSE06": {"orbital_that_takes_the_carrier": "By Löwdin's projections at x = 0.5 and one k-point, which can make like atoms differ, it has 72% on Zr1 (mostly d), and 2% on the half of the atoms that is furthest from the defect.", "bonds_and_near_distances_that_change_most_Å_from_0_to_-1": ["N7–Zr1 2.090 → 2.262", "N4–Zr1 2.872 → 2.700", "N6–Zr1 2.045 → 2.128", "N5–Zr1 2.041 → 2.124", "N6–Al2 1.884 → 1.838", "Al1–N5 1.883 → 1.838"], "columns": "atom | place at x = 0, in Å from the defect's middle | move to x = 1, in Å | moments at x = 0 and 1, in μB | Bader charges likewise", "nearest_atoms": ["Zn1 | 0.80 0.47 -1.20 | 0.02 0.01 0.01 | 0.00 0.02 | 1.10 1.08", "Zr1 | -0.80 -0.47 1.20 | 0.07 0.03 -0.15 | 0.00 0.60 | 2.35 1.96", "N1 | 2.41 -0.53 -1.78 | 0.01 0.00 -0.01 | 0.00 0.00 | -2.31 -2.32", "N2 | 0.89 0.52 0.86 | 0.09 0.05 -0.01 | 0.00 0.00 | -2.08 -2.12", "N3 | 0.75 2.36 -1.78 | 0.00 0.01 0.00 | 0.00 0.00 | -2.31 -2.32", "N4 | -0.92 -0.53 -1.67 | -0.01 0.00 0.03 | 0.00 0.01 | -2.31 -2.32", "N5 | -2.51 0.53 0.69 | -0.08 0.02 -0.01 | 0.00 0.04 | -2.28 -2.36", "N6 | -0.80 -2.45 0.69 | -0.03 -0.08 -0.01 | 0.00 0.04 | -2.28 -2.36", "N7 | -0.81 -0.47 3.29 | 0.01 0.01 0.02 | 0.00 0.03 | -2.29 -2.38", "Al1 | -3.98 -0.46 1.34 | 0.00 0.00 0.01 | 0.00 0.01 | 2.48 2.48", "Al2 | -2.39 -3.22 1.33 | 0.00 0.00 0.01 | 0.00 0.01 | 2.48 2.48"]}, "curves_in_HSE06": {"columns": "x | Q in u½Å | the cell's energy in eV above its own minimum, of Zn_Al–Zr_Al(0) | of Zn_Al–Zr_Al(-1). Brackets mark a point that the curve leaves out, as one charge's electrons are changing their state there or before it, and a dash one that wasn't obtained.", "points": ["-1.87 | -3.44 | 2.625 | –", "-1.41 | -2.60 | 1.421 | –", "-0.96 | -1.76 | 0.618 | –", "-0.48 | -0.89 | 0.152 | (1.164)", "0.00 | 0.00 | 0.000 | 0.548", "0.25 | 0.46 | 0.038 | 0.309", "0.50 | 0.92 | 0.147 | 0.138", "0.75 | 1.38 | 0.325 | 0.035", "1.00 | 1.84 | 0.566 | 0.000", "1.51 | 2.77 | 1.238 | 0.139", "2.05 | 3.78 | 2.213 | 0.598", "2.61 | 4.80 | 3.469 | 1.399", "3.20 | 5.88 | 5.054 | 2.602"]}, "host_crystal": {"primitive_cell_Å": ["3.1071 0.0000 0.0000", "-1.5536 2.6908 0.0000", "0.0000 0.0000 4.9789"], "supercell_matrix": [[-4, 0, 0], [1, -2, 2], [2, 5, 0]], "nearest_image_Å": 12.4, "means_over_directions_in_r²SCAN": {"optical_permittivity": 4.24, "static_permittivity": 8.23, "mean_longitudinal_optical_phonon_meV": 113}, "masses_of_one_band_and_valley_in_HSE06": {"electron": {"density_of_states": 0.3, "harmonic_mean": 0.3}, "hole": {"density_of_states": 1.6, "harmonic_mean": 0.64}}}, "run_times": ["HSE06 relaxation and search for lower electronic states in our DFT code, 3 runs (160 atoms): 21 to 24 s each on one H100.", "HSE06 in our DFT code: both charges' relaxations, the points of both curves, and the searches for lower electronic states (160 atoms): 187 s on one H100.", "HSE06 relaxation of the perfect supercell, and band edges in the primitive cell, in our DFT code (160 atoms): 16 s on one H200.", "HSE06 electron–phonon couplings with the band edges in our DFT code (160 atoms): 89 s on one H100.", "DD-r²SCAN in our DFT code: both charges' relaxations, the points of both curves, and the searches for lower electronic states (160 atoms): 165 s on one H100.", "DD-r²SCAN relaxation of the perfect supercell, and band edges in the primitive cell, in our DFT code (160 atoms): 17 s on one H200.", "HISS in our DFT code: both charges' relaxations, the points of both curves, and the searches for lower electronic states (160 atoms): 273 s on one H100.", "HISS relaxation of the perfect supercell, and band edges in the primitive cell, in our DFT code (160 atoms): 34 s on one H200.", "r²SCAN in our DFT code: both charges' relaxations, the points of both curves, and the searches for lower electronic states (160 atoms): 541 s on 32 vCPUs (AMD EPYC 9755).", "r²SCAN relaxation of the perfect supercell, and band edges in the primitive cell, in our DFT code (160 atoms): 12 s on one H200."]}